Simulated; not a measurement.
{"series": "Ni(dmap)2* → Ni(CH3N(CH2)CH2CH(CH3)O)(dmap)* + H* (dmap is 1-dimethylamino-2-propoxide, C5H12NO), on the clean faces of conductors", "what_changes": "the face", "about": "These values are gathered from the members' own records, and the series may have further members that aren't given here. A pair of members is compared in the methods that have both. The methods disagree on it if two put it in opposite orders, each by more than any stated margin, and it's otherwise too close to tell if one is within that margin. Signs are counted likewise. A percentage is null where the mean size is within the margin. Agreement between methods doesn't show that they're right.", "quantities": [{"quantity": "the reaction's energy, in eV", "methods_and_checks": ["Plane-wave PAW DFT. rev-vdW-DF2 made the structures and vibrations, from starts that learned potentials proposed, and r²SCAN+rVV10, optB88-vdW and RPBE are single points on those structures. optB88-vdW is close kin to rev-vdW-DF2, so their agreement shows little, and RPBE has no dispersion, so it binds large fragments too weakly. A star marks what is adsorbed. Each fragment is alone in its cell on a clean face, where a film that grows is crowded and rough. Energies are electronic, with no zero-point energy unless they say so. Against 9 binding energies of H, O and small molecules on Ru, Rh and Ir, derived from measurements, the mean absolute error was 0.33 eV (29% of the mean size) in rev-vdW-DF2, 0.49 (43%) in r²SCAN+rVV10, 0.33 (29%) in optB88-vdW and 0.29 (25%) in RPBE. In rev-vdW-DF2, all of them were too strong. RPBE's error is mostly that of NH₃ and two alkanes, which it binds too weakly or not at all. In rev-vdW-DF2, 7 differences between them of over 0.2 eV (0.61 on average) were 25% off, and 100% had the right sign. So rev-vdW-DF2 missed our pass mark (0.2 eV and 25%, with differences under 50% off and 85% right in sign). Trends between faces are barely tested. No measured case had a halogen, a precursor or a large ligand, or was on Mo or a compound. In all 26 whole reactions that were checked against tabulated enthalpies (of metal halides, carbonyls and RuO₄), all four methods put the way from the gaseous precursor to the film too far uphill, by a mean 1.6 to 1.9 eV a molecule (47% to 57% of the mean size). Their spread doesn't show this error, and how it's shared among the steps is unknown."], "members": [{"member": "Ni(111)", "note": "Ni(CH3N(CH2)CH2CH(CH3)O)(dmap)* changes the cell's moment by -0.9 μB in rev-vdW-DF2, but by +1.1 in r²SCAN+rVV10, so their magnetic states may differ.", "rev-vdW-DF2": -0.37, "r²SCAN+rVV10": -0.42, "optB88-vdW": -0.21, "RPBE": 0.2}, {"member": "δ-Ni₂Si(100)", "note": "Ni(dmap)2* is taken as it lands from the gas, with no full bond from its Ni to the slab. A form with one may be much lower, and may be the one in which it lands on another face.", "rev-vdW-DF2": -0.54, "r²SCAN+rVV10": -0.54, "optB88-vdW": -0.28, "RPBE": 0.04}], "agreement": {"margin": 0.05, "all methods but RPBE": {"on_each_member's_sign": {"agree": 2, "disagree": 0}, "on_each_pair's_order": {"agree": 1, "disagree": 0}}, "all methods": {"on_each_member's_sign": {"agree": 0, "disagree": 1, "too_close_to_tell": 1}, "on_each_pair's_order": {"agree": 1, "disagree": 0}}, "r²SCAN+rVV10 against rev-vdW-DF2": {"on_each_member's_sign": {"agree": 2, "disagree": 0}, "on_each_pair's_order": {"agree": 1, "disagree": 0}, "mean_difference": -0.025, "mean_absolute_difference_as_percent_of_the_mean_size": 5.5, "mean_absolute_difference_in_changes_between_members_as_percent_of_their_mean_size": 29.4}, "optB88-vdW against rev-vdW-DF2": {"on_each_member's_sign": {"agree": 2, "disagree": 0}, "on_each_pair's_order": {"agree": 1, "disagree": 0}, "mean_difference": 0.21, "mean_absolute_difference_as_percent_of_the_mean_size": 46.2, "mean_absolute_difference_in_changes_between_members_as_percent_of_their_mean_size": 58.8}, "RPBE against rev-vdW-DF2": {"on_each_member's_sign": {"agree": 0, "disagree": 1, "too_close_to_tell": 1}, "on_each_pair's_order": {"agree": 1, "disagree": 0}, "mean_difference": 0.575, "mean_absolute_difference_as_percent_of_the_mean_size": 126.4, "mean_absolute_difference_in_changes_between_members_as_percent_of_their_mean_size": 5.9}}}, {"quantity": "the barrier, as the rise from the reactants to the highest of them, the top and the products, in eV", "methods_and_checks": ["Plane-wave PAW DFT. rev-vdW-DF2 made the structures and vibrations, from starts that learned potentials proposed, and r²SCAN+rVV10, optB88-vdW and RPBE are single points on those structures. optB88-vdW is close kin to rev-vdW-DF2, so their agreement shows little, and RPBE has no dispersion, so it binds large fragments too weakly. A star marks what is adsorbed. Each fragment is alone in its cell on a clean face, where a film that grows is crowded and rough. Energies are electronic, with no zero-point energy unless they say so. Against 15 barriers of small molecules on Ru, Rh, Ir and NiAl, derived from measurements (three are those of functionals that match molecular beams, one of them RPBE), the mean absolute error was 0.41 eV (46% of the mean size) in rev-vdW-DF2, 0.50 (55%) in r²SCAN+rVV10, 0.35 (39%) in optB88-vdW and 0.16 (18%) in RPBE. On average rev-vdW-DF2 put the 7 from the gas 0.56 eV (77%) too low, the 5 splittings on the surface 0.29 eV (31%) too low and the 3 recombinations 0.28 eV (22%) too high. In rev-vdW-DF2, 29 differences between them of over 0.2 eV (0.87 on average) were 58% off, and 86% had the right sign. So rev-vdW-DF2 missed our pass mark (0.2 eV and 25%, with differences under 50% off and 85% right in sign). RPBE met it. Trends between faces are barely tested. No measured case had a halogen, a precursor or a large ligand, or was on Mo or a silicide. In all 26 whole reactions that were checked against tabulated enthalpies (of metal halides, carbonyls and RuO₄), all four methods put the way from the gaseous precursor to the film too far uphill, by a mean 1.6 to 1.9 eV a molecule (47% to 57% of the mean size). Their spread doesn't show this error, and how it's shared among the steps is unknown."], "members": [{"member": "Ni(111)", "note": "Ni(CH3N(CH2)CH2CH(CH3)O)(dmap)* changes the cell's moment by -0.9 μB in rev-vdW-DF2, but by +1.1 in r²SCAN+rVV10, so their magnetic states may differ.", "rev-vdW-DF2": 0.81, "r²SCAN+rVV10": 0.89, "optB88-vdW": 0.92, "RPBE": 1.14}, {"member": "δ-Ni₂Si(100)", "note": "Ni(dmap)2* is taken as it lands from the gas, with no full bond from its Ni to the slab. A form with one may be much lower, and may be the one in which it lands on another face.", "rev-vdW-DF2": 1.11, "r²SCAN+rVV10": 1.2, "optB88-vdW": 1.19, "RPBE": 1.22}], "agreement": {"margin": 0.05, "all methods but RPBE": {"on_each_member's_sign": {"agree": 2, "disagree": 0}, "on_each_pair's_order": {"agree": 1, "disagree": 0}}, "all methods": {"on_each_member's_sign": {"agree": 2, "disagree": 0}, "on_each_pair's_order": {"agree": 1, "disagree": 0}}, "r²SCAN+rVV10 against rev-vdW-DF2": {"on_each_member's_sign": {"agree": 2, "disagree": 0}, "on_each_pair's_order": {"agree": 1, "disagree": 0}, "mean_difference": 0.085, "mean_absolute_difference_as_percent_of_the_mean_size": 8.9, "mean_absolute_difference_in_changes_between_members_as_percent_of_their_mean_size": 3.3}, "optB88-vdW against rev-vdW-DF2": {"on_each_member's_sign": {"agree": 2, "disagree": 0}, "on_each_pair's_order": {"agree": 1, "disagree": 0}, "mean_difference": 0.095, "mean_absolute_difference_as_percent_of_the_mean_size": 9.9, "mean_absolute_difference_in_changes_between_members_as_percent_of_their_mean_size": 10.0}, "RPBE against rev-vdW-DF2": {"on_each_member's_sign": {"agree": 2, "disagree": 0}, "on_each_pair's_order": {"agree": 1, "disagree": 0}, "mean_difference": 0.22, "mean_absolute_difference_as_percent_of_the_mean_size": 22.9, "mean_absolute_difference_in_changes_between_members_as_percent_of_their_mean_size": 73.3}}}]}